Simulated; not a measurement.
{"formula": "KSb", "space_group": "P2_1/c", "property": "relaxed structure and ground state", "method": {"name": "HSEsol", "program": "dft", "in_general": "The crystal is relaxed with density functional theory in a plane-wave PAW code, using HSEsol, a hybrid of PBEsol with a quarter of exact exchange at short range, with spin. DFT starts from a learned potential's guess (PET-MAD or PET-OMat) where that lies near the starting structure, and from the starting structure too where the guess goes far. A few collinear magnetic orders are tried wherever a moment survives, and the relaxation keeps the starting symmetry unless such an order lowers it. All this is at 0 K, for perfectly ordered crystals, without zero-point energy, spin–orbit coupling, a Hubbard U or long-range dispersion forces. Here r²SCAN relaxes each crystal first and searches its magnetic orders. HSEsol then relaxes it again on a coarser k-mesh, and its energy is corrected to the usual mesh by the change that r²SCAN shows between the two. In HSE06, where we tested it, that leaves an error of about 2 meV per atom in an insulator, and up to 20 in a metal. Where both functionals give a crystal no moments and a gap of over 0.15 eV, and r²SCAN shows that the coarser mesh displaces its structure, that is corrected in the same way.", "caveats": ["HSEsol keeps HSE06's screening length, which HSE06's authors chose partly by its agreement with 13 solids' measured band gaps, and this crystal may have been among them."]}, "values": {"volume_Å3_per_atom": 37.26, "density_g_per_cm3": 3.58, "formation_energy_eV_per_atom": -0.494, "band_gap_eV": 1.21, "least_direct_gap_eV": 1.23, "magnetic_order": "none"}, "structure": {"cell": {"a": 7.165, "b": 6.897, "c": 13.336, "beta": 115.23}, "sites": [["K", "4e", 0.2195, 0.1012, 0.3309], ["K", "4e", 0.2413, 0.6661, 0.5326], ["Sb", "4e", 0.3208, 0.1657, 0.6236], ["Sb", "4e", 0.3224, 0.6008, 0.2863]], "relaxed_in": "HSEsol", "starting_structure": "a measured one from the Crystallography Open Database", "before_relaxation": {"space_group": "P2_1/c", "cell": {"a": 7.156, "b": 6.917, "c": 13.355, "beta": 115.17}, "sites": [["K", "4e", 0.2189, 0.101, 0.3318], ["K", "4e", 0.2395, 0.6668, 0.5317], ["Sb", "4e", 0.3191, 0.1662, 0.6231], ["Sb", "4e", 0.3222, 0.6009, 0.2865]]}}, "measured": ["Measured at an unlisted temperature: a = 7.156 Å, b = 6.917 Å, c = 13.355 Å and β = 115.17° (Zeitschrift für Kristallographie 155, 307, 1981; COD 8103558). The relaxed volume is 0.3% smaller. In the measured cell, the relaxed fractional coordinates put every atom within 0.02 Å of its measured place."], "notes_on_the_results": {"notes": ["Relaxed KSb: space group P2_1/c, 16 atoms in the primitive cell, 37.26 Å³ per atom, 3.58 g/cm³", "Neighbours: K1 has 6 Sb at 3.51 to 3.68 Å and 2 K at 3.85 and 3.99 Å [1 more Sb at 4.19 Å]. K2 has 6 Sb at 3.54 to 3.84 Å and 3 K (1 at 3.85, 1 at 3.92 and 1 at 3.99 Å) [1 more Sb at 4.31 Å]. Sb1 has 2 Sb at 2.82 and 2.84 Å (110° apart) and 6 K at 3.53 to 3.84 Å [1 more K at 4.31 Å]. Sb2 has 2 Sb at 2.82 and 2.84 Å (114° apart) and 6 K at 3.51 to 3.63 Å [1 more K at 4.19 Å].", "Formation energy: −0.494 eV per atom, from bcc K (space group Im-3m) and rhombohedral Sb (space group R-3m).", "Magnetism: no moments.", "r²SCAN had relaxed the crystal to 38.58 Å³ per atom.", "Band gap (HSEsol): 1.21 eV, indirect, from a point near k = (0.09, 0, 0.22) to a point near k = (0.26, 0, −0.04). At their nearest, the two edges' k-points lie 0.16 Å⁻¹ apart. The least direct gap is 1.23 eV, at a point near k = (0.22, 0, 0.03). On this structure r²SCAN's gap is 0.99 eV, and its least direct gap is 1.01 eV. Here k is in the reciprocal axes of the conventional cell."]}, "run_times": {"this_calculation": ["r²SCAN single point, 2 runs (16 atoms, 18 k-points): 16 s and 45 s (spin-polarised) on 4 vCPUs (Intel Xeon).", "r²SCAN single point (16 atoms, 96 k-points): 7 s on 16 vCPUs (AMD EPYC).", "r²SCAN relaxation, 2 runs (16 atoms): 8 s (60 k-points, 2 steps) and 9 s (18 k-points, 8 steps) on 16 vCPUs (AMD EPYC).", "HSEsol relaxation (16 atoms, 18 k-points, 6 steps): 6.1 min on 32 vCPUs (AMD EPYC).", "r²SCAN single point with band energies, 3 runs (16 atoms, 18 k-points): from 6 s (bands at 30 k-points) to 24 s (bands at 68 k-points) on 16 vCPUs, summing to 46 s.", "HSEsol single point with band energies (16 atoms, 24 k-points, bands at 3 k-points): 1.9 min on 32 vCPUs (AMD EPYC).", "Together these used 4.6 vCPU-hours."]}}